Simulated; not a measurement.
{"formula": "NiF2", "space_group": "P4_2/mnm", "property": "the elastic constants, and the bulk, shear and Young's moduli", "method": {"name": "small strains, starting from the crystal as relaxed in vdW-DF3-opt2", "program": "VASP 6.6.1", "run_in": "vdW-DF3-opt2", "as_run": ["VASP strained the relaxed crystal, in vdW-DF3-opt2."], "in_general": "The cell is strained slightly along each independent direction, its atoms are relaxed, and the elastic constants are read from the stresses, in the ground state's own method and magnetic order. The moduli are Hill's means for a dense polycrystal at 0 K. They say how a perfect crystal gives at first, and nothing of when it yields or breaks. Our DFT code, VASP or ABINIT gives the forces and stresses, and our own scripts fit the constants to them. Outside our DFT code they also relax the atoms, and they correct VASP's stress for its cutoff."}, "notes": ["VASP strained the relaxed crystal, in vdW-DF3-opt2."], "caution": "Some of these results are doubtful; see the notes after them.", "values": {"bulk_modulus_in_GPa": 119, "shear_modulus_in_GPa": 37, "Young's_modulus_in_GPa": 99}, "structure": {"cell": {"a": 4.655, "c": 3.078}, "sites": [["Ni", "2a", 0, 0, 0], ["F", "4f", 0.303, 0.303, 0]], "relaxed_in": "vdW-DF3-opt2", "starting_structure": "a measured one from the Crystallography Open Database"}, "notes_on_the_results": {"notes": ["Elastic constants in GPa (atoms relaxed under strains of about 1%, x along a and y in the plane of a and b): C₁₁ = 134, C₁₂ = 116, C₁₃ = 92.7, C₃₃ = 212, C₄₄ = 39.6, C₆₆ = 95.7.", "A polycrystal, by Hill's mean: bulk modulus 119 GPa, shear modulus 36.5 GPa, Young's modulus 99.4 GPa, Poisson's ratio 0.36. The crystal is so anisotropic that the mean is only a rough guide, since Reuss's and Voigt's bounds put the shear modulus between 26.1 and 46.9 GPa."]}, "run_times": {"this_calculation": ["The learned potential PET-OMat, finite-difference Hessian to precondition DFT's relaxation, 5 runs (6 atoms): 8 to 9 s each on 4 vCPUs (AMD EPYC), summing to 43 s.", "VASP, vdW-DF3-opt2 relaxation in a fixed cell for the elastic constants, 5 runs (6 atoms, 300 k-points, spin-polarised): from 1.9 min (2 steps) to 4.7 min (3 steps) on 16 vCPUs, summing to 14 min.", "Together these used 3.7 vCPU-hours."]}}